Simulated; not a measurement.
{"formula": "Fe2AsI8", "space_group": "Cm", "property": "Bader charges", "method": {"name": "r²SCAN+U+rVV10 (U = 2.5 eV on Fe), with Bader's analysis of the density", "program": "our DFT code", "known_error": "In our tests on over 100 crystals, our DFT code's and VASP's mean charges of an element differed by 0.01 e in the median, and by about 0.3 e at most, in perchlorates, where our DFT code's match a calculation with all the electrons."}, "notes": ["Sites are numbered by element in the order of the structure's list, and are given only where an element's atoms differ by 0.05 e or more.", "A Bader charge is not an oxidation state: in a salt it's usually smaller, and in an alloy it also counts how the atoms share the space.", "Our own script averages the atoms' charges, and gives any maximum of the density on a bond between two like atoms of a non-metal or metalloid to those atoms.", "The values leave out spin–orbit coupling.", "The remaining notes are on the crystal's structure and ground state.", "In our tests on five chlorides and bromides, the gap in r²SCAN with a U was up to 1.5 eV too narrow.", "With spin–orbit coupling a gap in r²SCAN+U+rVV10 is usually too narrow, so it needn't be nearer the real one than the gap without.", "r²SCAN+U+rVV10 can choose the wrong magnetic order, or give one to a crystal that really has none.", "With a U, an order of the d orbitals can distort a crystal far more than it really does."], "caution": "The crystal's structure or ground state is in some doubt; see the notes after the results.", "values": {"mean_charges_e": {"Fe": 1.07, "As": 0.64, "I": -0.35}, "charges_of_unlike_sites_e": {"Fe1": 1.0, "Fe2": 1.13, "I1": -0.32, "I2": -0.33, "I3": -0.39, "I4": -0.52, "I5": -0.29, "I6": -0.32}, "mean_basin_volumes_Å3": {"Fe": 14.9, "As": 18.8, "I": 46.5}}, "structure": {"cell": {"a": 14.559, "b": 8.435, "c": 6.867, "beta": 91.46}, "sites": [["Fe", "2a", 0, 0, 0], ["Fe", "2a", 0.3472, 0, 0.209], ["As", "2a", 0.1683, 0, 0.608], ["I", "2a", 0.0044, 0, 0.3871], ["I", "2a", 0.3502, 0, 0.8349], ["I", "2a", 0.5142, 0, 0.3118], ["I", "2a", 0.8337, 0, 0.8797], ["I", "4b", 0.0994, 0.2361, 0.843], ["I", "4b", 0.2593, 0.2389, 0.3529]], "relaxed_in": "r²SCAN+U+rVV10 (U = 2.5 eV on Fe)", "starting_structure": "a calculated one from the Open Quantum Materials Database"}, "ground_state": {"method": "r²SCAN+U+rVV10", "program": "our DFT code", "energy_above_hull_meV_per_atom": 86, "magnetic_order": "antiferromagnetic"}, "notes_on_the_results": {"notes": ["The remaining notes are on the crystal's structure and ground state.", "The crystal's relaxation began in space group C2/m with 11 atoms in the primitive cell, and didn't keep that symmetry.", "The ground state's band edges weren't searched for again with spin–orbit coupling, so its gap with that may be too wide."]}, "run_times": {"this_property": ["Our DFT code, r²SCAN+U+rVV10 single point with Bader charges (22 atoms, 48 k-points, spin-polarised): 3.8 min on 16 vCPUs (Intel Xeon)."]}}